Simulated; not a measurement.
{"step": "Ir(MeCp)(chd)* → Ir(chd)* + (MeCp)*", "covered_by": "NH*, 14 in the cell, or 7.7 a nm²", "abbreviations": {"MeCp": "methylcyclopentadienyl, C6H7", "chd": "1,3-cyclohexadiene, C6H8"}, "face": "Ir(211)", "about": "Part of a network of reactions for the thermal atomic layer deposition of Ir on itself. The slab was cut from the crystal at rev-vdW-DF2's lattice (a = 3.859 Å), and is 8.5 Å thick, with its lowest 50% of atoms held. It has (111) terraces three atoms wide, between (100) steps. In rev-vdW-DF2's tests of this slab with Cl, CO and an adatom, a finer k-mesh than the energies' moved an energy of adsorption by up to 0.008 eV (0.4%), a wider cell (where the site was the same) by 0.009 eV (0.5%), and more held layers by 0.02 eV (1.2%), where the percentages are of those energies' mean size.", "method": "Plane-wave PAW DFT in our DFT code. rev-vdW-DF2 made the structures and vibrations, from starts that learned potentials proposed, and r²SCAN+rVV10, optB88-vdW and RPBE are single points on those structures. optB88-vdW is close kin to rev-vdW-DF2, so their agreement shows little. RPBE has no dispersion, so it binds large fragments too weakly, to the slab and to each other. A star marks what is adsorbed. Energies are electronic, with no zero-point energy unless they say so. PET-MAD ran with D3 dispersion. The slab is Ir120, with its lowest 60 atoms held, in a cell of 1.82 nm² by 27.5 Å, with a dipole correction. Its k-mesh is 2×2 shifted for structures and 2×2 shifted for energies, which are extrapolated from a Gaussian smearing of 0.2 eV. Each energy had a search for lower electronic states. rev-vdW-DF2's also tested for a magnet, and the other methods have spin only where it found one. In a bond or a structure the slab's atoms are marked (s) and the layer's (l), and z is from the slab's highest atom under the layer alone. Atoms count as bonded within 1.22 times the sum of their covalent radii plus 0.1 Å, and hollows of different stacking aren't told apart. Wavenumbers are with the slab held still, so by the reduced mass the stretch of a bond to one of its atoms is too low, by up to about half where that atom is much the lighter. The layer is held still too, so the stretch of a heavy atom's bond to one of its light atoms can be several times too low. The layer's copies are spectators, and whatever the equation names is added to them. Every structure has that same count, which stay whole on the slab but are arranged anew, and its energy is taken against the layer alone, as its own search arranged it, which needn't be the lowest way. What is added can squeeze the spectators into the rest of a small cell, which can cost more than on a wide face at this coverage. Only a metal atom that is added, bare or in a complex, may bond to spectators, and not if one of its ligands is their like. Any other bond to one counts as another species, and so as another step. Whether such a layer would form, or last at a process's temperature, isn't tested here. Each reactant and product is at its lowest found, in a cell of its own with the whole layer. But Ir(MeCp)(chd)* was sought by landing the free molecule, so a lower form may lie behind a barrier. A path may pass through such a form, and the values still count from the given one.", "the_layer_alone_in_rev-vdW-DF2": {"copies_by_their_bonds": {"N to 2 Ir": 7, "N to 3 Ir": 7}}, "search": "The learned potential PET-MAD began 32 scans, tried tops in 64 further arrangements of the spectators, and refined the lowest. Another search began from a low pose of Ir(MeCp)(chd)* that DFT had relaxed. DFT tried only the lowest few paths, and a lower one may exist. Moves between sites, of the spectators too, are taken to be faster than the step.", "known_errors": ["Against 15 barriers of small molecules on Ru, Rh, Ir and NiAl, derived from measurements (three are those of functionals that match molecular beams, one of them RPBE), the mean absolute error was 0.41 eV (46% of the mean size) in rev-vdW-DF2, 0.50 (55%) in r²SCAN+rVV10, 0.35 (39%) in optB88-vdW and 0.16 (18%) in RPBE. On average rev-vdW-DF2 put the 7 from the gas 0.56 eV (77%) too low, the 5 splittings on the surface 0.29 eV (31%) too low and the 3 recombinations 0.28 eV (22%) too high. In rev-vdW-DF2, 29 differences between them of over 0.2 eV (0.87 on average) were 58% off, and 86% had the right sign. So rev-vdW-DF2 missed our pass mark (0.2 eV and 25%, with differences under 50% off and 85% right in sign). RPBE met it. Trends between faces are barely tested. No measured case had a halogen, a precursor or a large ligand, or was on Mo or a silicide.", "In all 26 whole reactions that were checked against tabulated enthalpies (of metal halides, carbonyls and RuO₄), all four methods put the way from the gaseous precursor to the film too far uphill, by a mean 1.6 to 1.9 eV a molecule (47% to 57% of the mean size). Their spread doesn't show this error, and how it's shared among the steps is unknown.", "That check is of clean faces. Among spectators only two values were checked, water's binding among O on Ru and CO's barrier to burning among O on Rh (with 0.44 of a layer, against the measured 0.5), and the mean absolute error was 0.18 eV (20% of the mean size) in rev-vdW-DF2, 0.33 (37%) in r²SCAN+rVV10, 0.18 (21%) in optB88-vdW and 0.27 (30%) in RPBE. These are too few for a pass.", "A lower arrangement may exist. A fragment that is no step's reactant has seldom had such a start.", "Of 161 random states and tops on covered faces, a search twice as long from another seed found one lower by over 0.1 eV for 29 (18%), by 1.12 eV at most, and only a higher one for 25. It found one for 1 of the 2 that had none.", "In 14 random cases with no spin in the narrower cells, VASP's r²SCAN+rVV10 gave the saddles' heights over their two ends within 0.008 eV of this program's on average (1.0% of their mean size), and 0.04 eV at worst."], "outcome": "The top is a saddle that was converged on DFT's forces, with a negative curvature along its mode. DFT relaxations from its two sides gave the structures before and after it. Those could stop at 0.05 eV/Å, so either may be a shelf and no true minimum.", "top_above_the_reactants_eV": {"covered": {"rev-vdW-DF2": 0.66, "r²SCAN+rVV10": 0.53, "optB88-vdW": 0.79, "RPBE": 1.18, "range": "0.65 eV, 82% of their mean size (0.26 eV without RPBE)"}, "clean": {"r²SCAN+rVV10": 0.87, "optB88-vdW": 0.89, "RPBE": 0.74}}, "top_above_the_free_molecule_eV": {"covered": {"rev-vdW-DF2": -1.14, "r²SCAN+rVV10": -1.81, "optB88-vdW": -1.03, "RPBE": 2.49, "range": "4.30 eV, 266% of their mean size (0.78 eV without RPBE)", "signs": "differ, but only by RPBE's"}, "clean": {"r²SCAN+rVV10": -4.71, "optB88-vdW": -3.88, "RPBE": -1.21}}, "rise_of_the_top_from_the_clean_face_eV": {"r²SCAN+rVV10": 2.91, "optB88-vdW": 2.84, "RPBE": 3.7, "signs": "agree"}, "entrance": {"about": "A rough estimate of what it costs to get through the layer. PET-MAD pressed the molecule through the layer onto the slab and lifted it off in several ways, and DFT relaxed only the highest point of the lowest one or two, with the height of its centre held and springs that keep its bonds from stretching far, which can raise it. A point whose layer then moved by over 0.8 Å is passed over, so the easiest way in may be lower. It lay 2.6 Å from the slab. That is no saddle, it includes any rearranging of the layer, and the factor has no entropy. In rev-vdW-DF2 it takes 3.4 eV/Å to hold it there, so it's on a steep slope, and the top lies elsewhere. The layer moved by up to 0.3 Å in that relaxation, so a point further in may lie higher.", "above_the_free_molecule_eV": {"r²SCAN+rVV10": 0.36, "RPBE": 3.07, "signs": "agree"}, "°C": [200, 300, 400], "log10_Boltzmann_factor": {"rev-vdW-DF2": [-9.1, -7.5, -6.4], "r²SCAN+rVV10": [-3.9, -3.2, -2.7], "optB88-vdW": [-9.2, -7.6, -6.5], "RPBE": [-32.7, -27.0, -23.0], "range": [28.8, 23.8, 20.3], "range_without_RPBE": [5.3, 4.4, 3.8]}}, "rates": {"about": "By transition-state theory, at kT/h over the highest in free energy of the top and the two sides, with no tunnelling, diffusion or count of equivalent paths. Where two fragments meet, a constant is per site, and is to be multiplied by both coverages. The adsorbate's atoms vibrate harmonically on a rigid slab, with imaginary modes and those under 50 cm⁻¹ raised to that, which understates the entropy of what is loosely bound. They leave out the layer's own vibrations and the entropy of its arrangements. The products apart have no energy here, so no rise to them is counted.", "°C": [200, 300, 400], "forward": {"rev-vdW-DF2_zero_point_change_to_the_top_eV": -0.02, "rev-vdW-DF2_prefactor_over_the_top_at_300_°C_per_s": "5.3e+12", "log10_rate_constant_per_s": {"rev-vdW-DF2": [5.9, 7.1, 8.0], "r²SCAN+rVV10": [7.2, 8.2, 8.9], "optB88-vdW": [4.6, 6.0, 7.0], "RPBE": [0.4, 2.6, 4.1], "range": [6.8, 5.6, 4.8], "range_without_RPBE": [2.6, 2.2, 1.9]}}, "from_the_gas": {"about": "Of an ideal gas that is trapped at every collision, and then either leaves or takes this step, on 15 sites a nm². It assumes a free way to where the path begins, which may be a ready hole in the layer, so the real chance may be orders of magnitude lower, as by the entrance's factor.", "collisions_per_site_and_s_at_10_Pa": [4300.0, 3900.0, 3600.0], "log10_chance_per_collision_if_the_way_in_is_free": {"rev-vdW-DF2": [0.0, 0.0, 0.0], "r²SCAN+rVV10": [0.0, 0.0, 0.0], "optB88-vdW": [0.0, 0.0, -0.1], "RPBE": [-34.0, -29.3, -25.9], "range": [34.0, 29.3, 25.9], "range_without_RPBE": [0.0, 0.0, 0.1]}}}, "in_rev-vdW-DF2": {"apart": {"Ir(MeCp)(chd)*": "Ir to 3 Ir; C to 1 Ir (×4)"}, "along_the_path": {"before": {"eV_against_the_top_on_the_structures_mesh": -0.06, "parting_Ir1–C13_Å": 2.23, "bonded": "Ir to 3 Ir; C to 1 Ir (×4)"}, "top": {"eV_against_the_top_on_the_structures_mesh": 0.0, "parting_Ir1–C13_Å": 2.46, "bonded": "Ir to 5 Ir; C to 1 Ir (×4)"}, "after": {"eV_against_the_top_on_the_structures_mesh": -0.43, "parting_Ir1–C13_Å": 3.09, "bonded": "Ir to 5 Ir; C to 1 Ir (×5)"}}, "at_the_top": {"bonds_to_the_slab_Å": {"Ir1–Ir(s)": [2.73, 2.73, 2.9, 2.92, 3.05], "C6–Ir(s)": [2.13], "C7–Ir(s)": [2.21], "C9–Ir(s)": [2.21], "C11–Ir(s)": [2.11]}, "own_bonds_Å": {"C2–C6": 1.51, "C6–C7": 1.5, "C7–C9": 1.43, "C9–C11": 1.5, "Ir1–C13": 2.46, "C6–C13": 1.48, "C11–C13": 1.48, "Ir1–C15": 2.19, "Ir1–C17": 2.19, "C15–C17": 1.43, "Ir1–C19": 2.2, "C17–C19": 1.43, "C19–C21": 1.52, "C21–C24": 1.54, "Ir1–C27": 2.21, "C15–C27": 1.43, "C24–C27": 1.52}, "bader_charge_e": -0.13, "bader_charges_e": {"Ir1": 0.24, "C2": 0.04, "C6": -0.07, "C7": -0.09, "C9": -0.08, "C11": -0.1, "C13": -0.09, "C15": -0.11, "C17": -0.11, "C19": -0.07, "C21": 0.05, "C24": 0.04, "C27": -0.07}, "work_function_eV": {"the_layer_alone": 3.64, "with_it": 3.42}, "wavenumbers_cm-1": "89i 34 67 83 100 105 138 153 179 227 252 262 271 310 325 331 342 396 413 427 537 553 560 578 607 670 732 769 785 797 821 823 832 844 868 876 888 904 907 918 958 975 986 995 1008 1014 1034 1041 1096 1116 1121 1146 1182 1213 1224 1228 1256 1289 1298 1300 1345 1354 1373 1398 1415 1424 1425 1452 1462 2883 2912 2926 2949 2966 2980 3007 3016 3018 3032 3059 3064 3088 3089 3207", "to_the_nearest_spectators_Å": ["H10–H(l) 2.12", "H20–H(l) 2.18", "H28–H(l) 2.30"], "structure_Å": "Ir1 0.00 0.00 0.98; C2 -3.44 1.78 2.70; H3 -3.81 1.38 3.66; H4 -4.17 2.51 2.32; H5 -2.50 2.32 2.89; C6 -3.24 0.64 1.72; C7 -4.46 -0.14 1.34; H8 -5.47 0.26 1.50; C9 -4.15 -1.53 1.36; H10 -4.90 -2.30 1.56; C11 -2.70 -1.70 1.70; H12 -2.41 -2.55 2.34; C13 -2.19 -0.36 2.05; H14 -1.71 -0.23 3.00; C15 1.58 0.93 2.17; H16 2.27 1.66 1.74; C17 1.82 -0.48 2.10; H18 2.69 -0.90 1.60; C19 0.74 -1.28 2.61; H20 0.77 -2.35 2.38; C21 0.18 -0.92 3.97; H22 -0.76 -1.46 4.16; H23 0.89 -1.27 4.74; C24 -0.02 0.61 4.08; H25 -1.04 0.87 4.40; H26 0.65 1.04 4.85; C27 0.33 1.28 2.75; H28 0.02 2.33 2.67; Ir(s) -0.09 1.32 -1.60; Ir(s) 0.44 -1.28 -1.60; Ir(s) 2.32 0.44 -0.95; Ir(s) -2.29 0.97 -0.15; Ir(s) -1.71 -1.78 -0.17; Ir(s) -4.21 -0.85 -0.74; H(l) -5.76 -4.04 0.70; H(l) 1.50 -3.82 0.95; H(l) 0.06 3.95 1.02"}}, "notes": ["Ir(MeCp)(chd)* is bound differently on the clean face (Ir to 5 Ir; C to 1 Ir (×7)), so the two faces' values are of unlike states.", "In RPBE the reactant lies above the free molecule at this structure, so barriers and rates from that state mean little there."], "doubts": ["Some of these results are doubtful; see the notes after them."], "notes_on_the_results": {"doubts": ["Ir(MeCp)(chd)* has a ring that lies on the surface, and holds its Ir by only one carbon, so it's well on the way to splitting.", "Ir(MeCp)(chd)* on the clean face has a ring that lies on the slab, and holds its Ir by only one carbon, so it's well on the way to splitting.", "In rev-vdW-DF2 1 of 4 starts of Ir(MeCp)(chd)* on the clean face didn't stay as they were. The lowest of those became Ir(chd)* + (MeCp)*, 0.50 eV above the given state, which may be short-lived."]}, "run_times": ["a search for a fragment's layers with the learned potential PET-MAD (200 atoms): 4,865 s on 16 vCPUs (AMD EPYC).", "anneals by molecular dynamics, and relaxations with a learned potential, and not DFT (148 atoms): 34 s on one shared H100.", "relaxations with a learned potential, and not DFT (148 atoms): 1 s on one shared H100.", "rev-vdW-DF2 relaxation of a slab in our DFT code, 4 runs (148 atoms): 391 to 1,111 s each on 16 vCPUs (AMD EPYC, Intel Xeon).", "rev-vdW-DF2 single point on a slab in our DFT code, with a search for lower electronic states, 4 runs (148 to 176 atoms): 205 to 693 s each on 16 vCPUs (AMD EPYC, Intel Xeon).", "a search for a fragment's poses with the learned potential PET-MAD (148 atoms): 3,500 s on 16 vCPUs (Intel Xeon).", "a search for a step's saddles with the learned potential PET-MAD, 3 runs (148 to 176 atoms): 1,996 to 4,885 s each on 16 vCPUs (Intel Xeon).", "a search for a fragment's poses among spectators with the learned potential PET-MAD (176 atoms): 2,451 s on 16 vCPUs (AMD EPYC).", "rev-vdW-DF2 search for a saddle and its ends in our DFT code, with the learned potential PET-MAD choosing the steps, 2 runs (176 atoms): 3,827 to 16,630 s each on 16 vCPUs (Intel Xeon).", "r²SCAN+rVV10 single point on a slab in our DFT code, with a search for lower electronic states, 2 runs (148 to 176 atoms): 312 to 489 s each on 16 vCPUs (AMD EPYC, Intel Xeon).", "optB88-vdW single point on a slab in our DFT code, with a search for lower electronic states, 2 runs (148 to 176 atoms): 103 to 122 s each on 16 vCPUs (AMD EPYC).", "RPBE single point on a slab in our DFT code, with a search for lower electronic states, 2 runs (148 to 176 atoms): 74 to 97 s each on 16 vCPUs (AMD EPYC).", "rev-vdW-DF2 force constants of an adsorbate by finite differences in our DFT code, 5 runs (176 atoms): 1,720 to 4,025 s each on 16 vCPUs (AMD EPYC, Intel Xeon)."]}